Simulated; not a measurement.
{"material": "amorphous SiO₂/largely crystalline HfO₂ with an oxide layer of Sn, at 3.6×10¹⁴ cations/cm²", "family": "thinner and thicker dipole layers between amorphous silica and largely crystalline hafnia", "design": {"dopant": "Sn", "codopant": null, "share": 50, "cations": 4}, "added_cations_1e14_per_cm2": {"Sn": 3.63}, "method": "Learned potentials made this structure. NEP89 quenched the two films, and PET-MAD relaxed them, and then, with every mass set to 25 u, melted the middle of the stack at 5000 K, held it at 3200 K for 4.5 ps, cooled it to 1400 K in 9 ps and then to 100 K, and relaxed it. r²SCAN at 500 eV (PAW, Γ point, dipole correction) then relaxed it for up to 12 steps, towards 0.12 eV/Å. Atoms tagged 0 stayed where the potentials put them, and those tagged 2 moved as one body. The undoped stacks' and crystalline oxides' values were calculated beforehand in the DFT code, with the same PAW files. A threshold shift is the vacuum step of a blank, which is the same stack with a layer of HfO₂, less this stack's. The blank's layer has as many cations as this one. What HSE06 adds to the blank is taken from a blank with eight. No cell was tested for whether bonds still join the silica to the hafnia.", "check_against_measurements": "At this dose the method failed its check. With La, Al and Y, mean shifts from the blank were 0.165 V off, where predicting no shift gives 0.166, though the three came out in the measured order. From the stack with no layer, which wasn't the check's zero, they were 0.05 V off. The measured values were interpolated or scaled from other doses, and the other elements and quantities are unchecked at this one. No measured shift was compared for Sn.", "limits": "There is no silicon channel, gate metal or fixed charge, and the layer was put at the interface by hand. The potentials have no explicit long-range electrostatics. PET-MAD's energies favour large dipoles more than r²SCAN's do, so it probably exaggerates differences between layers. The slab's free faces can set its gap. The melt's height is fixed by an assumed volume for each oxide, which the added thickness mostly repeats.", "note": "This is one small glass. Its step scatters from glass to glass by 0.6 to 1.2 V, depending on the layer, so only the mean of many is a prediction. A state's shares are as the DFT code divides it among the atoms, and another division would give other shares.", "zero_of_the_shifts": "The blank only adds HfO₂ to HfO₂, which should shift nothing, yet its vacuum step lies 0.21 ± 0.05 V from that of the stack with no layer, for an unknown cause. So the zero of these shifts is unsure by about that much, and those from the blank were mostly more negative than the measured ones. This layer's mean shift is negative from the blank and positive from the stack with no layer, so the calculation doesn't show which way it moves a threshold.", "threshold_shift_of_all_cells_V": {"mean": -0.082, "standard_error": 0.066, "cells": 118, "mean_from_the_stack_with_no_layer": 0.111}, "r2SCAN": {"vacuum_step_hafnia_less_silica_eV": -1.196, "slab_gap_eV": 2.298, "highest_filled_state_shares": {"O": 0.96, "Si": 0.0, "Hf": 0.04, "Sn": 0.0}, "lowest_empty_state_shares": {"O": 0.56, "Si": 0.04, "Hf": 0.01, "Sn": 0.39}, "threshold_shift_V": 0.024, "largest_force_left_eV_per_angstrom": 1.539, "dopants": {"Sn": {"effective_coordination_number": 4.75, "oxygen_bond_angstrom": 2.05, "share_of_its_oxygens_on_Si": 0.69, "share_of_its_oxygens_on_Hf": 0.31}}, "Si_O_Si_bridges": 42, "oxygens_on_one_Si": 12, "O_O_bonds": 0}, "structure_from_the_learned_potentials": {"cell_angstrom": [10.5, 10.5, 28.0], "elements": "O Si O Si O O O Si O O Si Si O O Si Si O Si O Si O O O O O O Si O O Si Si O Si O O O O O O O O O Si O Si Si Si Si O O O O O O O O Si Si O O O O Si Si O O Si O O O O Si O O Hf O Hf O O O O O O O Hf Hf O Hf O O O O O O O O O O O Hf O Hf O O O Hf Hf O Hf O Hf O O O O Hf O O O O O Hf Hf Hf O Hf O Hf O O O O O Hf Hf O Hf Hf Hf O Hf O Hf O O O O Sn O Sn Sn O O O Sn O", "tags": "100110101110011100010110001110011100100000011001011110001000101100111110121121111111111222122111222222212111222122212121222111112221211222211122111111111111", "positions_angstrom": [[7.299, 10.191, 10.628], [8.084, 5.656, 6.619], [2.458, 1.23, 7.815], [8.651, 0.181, 11.376], [4.011, 6.347, 9.988], [4.621, 7.228, 5.524], [2.556, 2.912, 9.875], [8.967, 0.831, 7.203], [3.082, 10.322, 14.072], [6.007, 7.884, 10.382], [2.488, 1.717, 11.003], [7.81, 8.662, 6.82], [7.625, 8.585, 8.454], [8.417, 6.505, 10.777], [1.54, 9.84, 14.158], [6.6, 9.158, 9.577], [8.011, 5.58, 8.247], [2.859, 3.557, 5.786], [8.404, 7.239, 6.292], [8.474, 6.732, 12.408], [5.014, 1.647, 7.262], [7.76, 5.555, 13.281], [9.205, 1.641, 10.905], [6.356, 9.006, 6.188], [0.539, 3.223, 7.984], [4.599, 8.04, 7.987], [6.152, 3.481, 10.806], [9.497, 4.24, 10.074], [5.165, 6.35, 12.404], [5.016, 5.669, 5.938], [3.93, 6.607, 8.414], [5.959, 9.88, 13.693], [1.225, 7.389, 9.269], [1.972, 5.927, 13.068], [9.648, 1.973, 6.255], [4.716, 5.544, 7.516], [1.32, 0.767, 10.396], [10.43, 6.488, 8.971], [6.643, 5.344, 5.854], [5.637, 10.237, 8.777], [2.336, 6.854, 8.171], [2.965, 3.714, 7.397], [6.07, 1.26, 8.409], [7.565, 3.36, 11.609], [5.393, 6.43, 10.816], [10.417, 3.417, 6.465], [4.815, 8.59, 6.458], [1.102, 7.176, 12.425], [9.85, 0.458, 8.498], [9.819, 9.69, 10.858], [7.782, 8.144, 12.765], [2.253, 2.525, 12.392], [1.503, 7.191, 10.857], [3.967, 4.629, 5.191], [7.546, 1.38, 7.761], [0.984, 8.976, 9.063], [7.545, 9.451, 13.722], [3.644, 0.997, 6.673], [3.87, 9.921, 6.243], [9.304, 4.615, 6.234], [5.18, 3.389, 12.132], [1.226, 3.705, 5.482], [9.076, 5.726, 9.5], [9.135, 3.215, 11.282], [8.76, 9.914, 6.415], [3.258, 1.998, 5.426], [0.266, 10.275, 9.662], [5.087, 4.166, 15.002], [5.98, 2.368, 9.642], [10.052, 3.505, 12.591], [8.356, 0.172, 12.96], [2.073, 2.758, 8.35], [9.564, 10.137, 17.85], [3.244, 9.082, 20.987], [8.302, 3.695, 17.264], [8.413, 7.694, 19.083], [1.492, 7.968, 21.273], [1.136, 9.324, 15.606], [4.952, 10.466, 19.094], [3.309, 7.722, 17.232], [10.216, 7.568, 17.16], [8.439, 5.119, 18.904], [4.954, 2.484, 19.169], [6.514, 2.482, 17.145], [3.293, 1.142, 18.617], [3.222, 6.281, 18.631], [6.857, 10.111, 17.535], [10.242, 0.054, 22.375], [8.491, 4.152, 22.802], [4.99, 4.152, 22.809], [10.064, 6.742, 12.734], [8.494, 1.346, 22.75], [1.494, 9.406, 22.799], [5.004, 7.708, 19.195], [1.501, 5.166, 18.844], [1.492, 7.668, 19.144], [10.241, 9.082, 20.986], [8.491, 9.404, 22.801], [4.991, 6.595, 22.752], [3.243, 5.302, 22.378], [10.239, 1.305, 20.791], [3.244, 0.051, 22.378], [1.489, 6.596, 22.744], [8.526, 2.245, 18.925], [1.488, 1.348, 22.748], [10.418, 1.128, 18.694], [10.2, 6.207, 18.635], [0.442, 1.912, 16.911], [6.742, 0.052, 22.378], [3.244, 3.832, 20.987], [8.49, 2.716, 21.276], [1.554, 10.433, 18.847], [6.738, 3.833, 20.988], [3.244, 1.305, 20.796], [4.992, 9.403, 22.805], [1.605, 3.746, 17.321], [6.736, 6.556, 20.796], [0.529, 0.604, 13.822], [6.739, 9.084, 20.986], [1.551, 2.526, 19.108], [10.242, 6.554, 20.791], [8.49, 7.967, 21.275], [6.74, 5.301, 22.38], [1.652, 8.914, 17.46], [3.354, 2.507, 17.112], [8.424, 8.706, 17.11], [8.167, 9.185, 15.167], [5.042, 9.014, 17.671], [1.495, 4.154, 22.801], [3.243, 6.555, 20.794], [4.995, 1.346, 22.754], [6.586, 7.646, 17.115], [8.493, 6.593, 22.745], [4.953, 3.902, 17.028], [6.757, 6.294, 18.626], [10.243, 3.83, 20.986], [4.992, 7.965, 21.276], [1.494, 2.716, 21.274], [10.243, 5.302, 22.375], [4.99, 5.193, 18.682], [6.57, 1.232, 18.682], [6.844, 4.992, 16.951], [4.991, 2.715, 21.278], [6.74, 1.307, 20.794], [1.385, 8.618, 13.073], [10.196, 4.578, 17.191], [8.664, 2.793, 15.456], [1.364, 4.094, 13.139], [3.805, 0.799, 11.281], [5.92, 4.824, 13.426], [10.335, 1.977, 15.013], [3.398, 10.172, 17.166], [3.145, 5.016, 16.947], [6.123, 5.036, 10.305], [4.554, 0.691, 13.144], [1.212, 3.489, 14.986]]}, "structure_after_r2SCAN": {"cell_angstrom": [10.5, 10.5, 28.0], "elements": "O Si O Si O O O Si O O Si Si O O Si Si O Si O Si O O O O O O Si O O Si Si O Si O O O O O O O O O Si O Si Si Si Si O O O O O O O O Si Si O O O O Si Si O O Si O O O O Si O O Hf O Hf O O O O O O O Hf Hf O Hf O O O O O O O O O O O Hf O Hf O O O Hf Hf O Hf O Hf O O O O Hf O O O O O Hf Hf Hf O Hf O Hf O O O O O Hf Hf O Hf Hf Hf O Hf O Hf O O O O Sn O Sn Sn O O O Sn O", "tags": "100110101110011100010110001110011100100000011001011110001000101100111110121121111111111222122111222222212111222122212121222111112221211222211122111111111111", "positions_angstrom": [[7.28, 10.17, 10.575], [8.084, 5.656, 6.619], [2.458, 1.23, 7.815], [8.612, 0.287, 11.221], [4.043, 6.322, 10.008], [4.621, 7.228, 5.524], [2.54, 2.995, 9.851], [8.967, 0.831, 7.203], [2.984, 11.046, 13.992], [6.001, 7.796, 10.396], [2.494, 1.781, 10.945], [7.81, 8.662, 6.82], [7.625, 8.585, 8.454], [8.416, 6.581, 10.812], [1.534, 10.257, 13.793], [6.556, 9.103, 9.573], [8.011, 5.58, 8.247], [2.859, 3.557, 5.786], [8.404, 7.239, 6.292], [8.463, 7.073, 12.399], [5.014, 1.647, 7.262], [8.05, 5.852, 13.438], [8.996, 1.783, 10.693], [6.356, 9.006, 6.188], [0.539, 3.223, 7.984], [4.599, 8.04, 7.987], [6.16, 3.422, 10.782], [9.466, 4.332, 10.032], [5.484, 5.879, 12.47], [5.016, 5.669, 5.938], [3.93, 6.607, 8.414], [5.877, 10.51, 13.514], [1.228, 7.392, 9.25], [1.798, 6.166, 13.156], [9.648, 1.973, 6.255], [4.716, 5.544, 7.516], [1.273, 0.893, 10.342], [10.43, 6.488, 8.971], [6.643, 5.344, 5.854], [5.637, 10.237, 8.777], [2.336, 6.854, 8.171], [2.965, 3.714, 7.397], [6.07, 1.26, 8.409], [7.54, 3.589, 11.72], [5.438, 6.283, 10.866], [10.417, 3.417, 6.465], [4.815, 8.59, 6.458], [1.122, 7.48, 12.358], [9.85, 0.458, 8.498], [9.824, 9.807, 10.834], [7.483, 8.375, 12.594], [2.457, 2.736, 12.319], [1.534, 7.146, 10.816], [3.967, 4.629, 5.191], [7.546, 1.38, 7.761], [0.984, 8.976, 9.063], [7.336, 9.772, 13.486], [3.644, 0.997, 6.673], [3.87, 9.921, 6.243], [9.304, 4.615, 6.234], [5.279, 2.994, 12.052], [1.226, 3.705, 5.482], [9.043, 5.822, 9.504], [9.062, 3.304, 11.176], [8.76, 9.914, 6.415], [3.258, 1.998, 5.426], [0.299, 10.306, 9.633], [4.987, 3.137, 14.386], [6.099, 2.309, 9.642], [10.123, 3.466, 12.418], [8.323, 0.429, 12.798], [2.073, 2.758, 8.35], [8.456, 10.162, 17.938], [2.95, 8.841, 20.312], [8.112, 3.539, 16.634], [8.111, 7.409, 18.438], [1.198, 7.726, 20.598], [0.846, 9.62, 15.105], [4.653, 10.198, 18.477], [3.016, 7.397, 16.495], [9.972, 7.71, 16.59], [8.095, 4.93, 18.128], [4.706, 2.2, 18.389], [6.439, 2.232, 16.56], [2.953, 0.831, 17.974], [2.978, 6.022, 17.971], [6.27, 9.929, 16.623], [9.948, -0.187, 21.701], [8.197, 3.911, 22.127], [4.696, 3.91, 22.134], [10.031, 7.404, 12.695], [8.2, 1.105, 22.076], [1.2, 9.165, 22.124], [4.696, 7.406, 18.513], [1.203, 4.987, 18.194], [1.254, 7.452, 18.472], [9.947, 8.841, 20.311], [8.197, 9.163, 22.127], [4.698, 6.354, 22.077], [2.949, 5.061, 21.703], [9.945, 1.064, 20.116], [2.95, -0.19, 21.703], [1.195, 6.355, 22.07], [8.204, 2.255, 18.435], [1.194, 1.106, 22.073], [9.964, 1.005, 18.079], [9.922, 6.133, 17.959], [-0.668, 2.066, 16.239], [6.448, -0.189, 21.703], [2.95, 3.591, 20.312], [8.196, 2.475, 20.601], [1.057, 10.248, 17.94], [6.444, 3.592, 20.313], [2.95, 1.064, 20.121], [4.698, 9.162, 22.13], [1.257, 3.575, 16.733], [6.443, 6.315, 20.121], [0.389, 0.84, 13.254], [6.446, 8.842, 20.311], [1.208, 2.286, 18.403], [9.948, 6.313, 20.116], [8.197, 7.726, 20.6], [6.446, 5.06, 21.705], [1.407, 8.641, 16.735], [2.95, 2.177, 16.473], [8.023, 8.624, 16.624], [8.11, 9.395, 14.83], [4.697, 8.771, 17.021], [1.201, 3.913, 22.126], [2.949, 6.314, 20.119], [4.701, 1.105, 22.079], [6.334, 7.423, 16.455], [8.199, 6.352, 22.071], [4.658, 3.403, 16.597], [6.437, 6.052, 17.927], [9.949, 3.589, 20.312], [4.698, 7.724, 20.602], [1.2, 2.475, 20.599], [9.949, 5.061, 21.7], [4.778, 4.883, 18.041], [6.382, 0.894, 18.019], [6.524, 4.754, 16.017], [4.697, 2.474, 20.603], [6.446, 1.066, 20.119], [1.781, 8.944, 12.736], [9.916, 4.656, 16.498], [8.13, 3.183, 14.434], [1.455, 4.287, 12.963], [3.768, 0.888, 11.263], [6.545, 4.589, 13.785], [9.833, 2.252, 14.121], [3.106, 9.887, 16.548], [2.936, 4.67, 16.35], [6.058, 4.901, 10.168], [4.524, 1.433, 13.084], [0.952, 3.456, 14.638]]}, "run_times": ["melt and quench of 2 cells with the learned potential PET-MAD, 64 runs (156 atoms): 2,024 to 5,084 s each on 4 vCPUs (AMD EPYC, Intel Xeon).", "r²SCAN relaxation, 128 runs (156 atoms): 91 to 918 s each on 16 vCPUs (AMD EPYC, Intel Xeon).", "HSE06 single point, 4 runs (156 atoms): 401 to 711 s each on 16 vCPUs (AMD EPYC, Intel Xeon)."]}